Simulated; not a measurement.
{"formula": "Pd8Ga2Al", "space_group": "Immm", "property": "relaxed structure and formation energy", "method": {"name": "r²SCAN", "program": "dft", "known_error": "On alloys and other crystals with few anions or none in our tests, it missed measured formation enthalpies by 0.05 eV per atom and volumes by 1.5% on average. Its competing phases and elements may have used any of our builds. Put on one zero, their energies agreed within 0.13 meV per atom in nine of ten, but about one magnetic run in fifty ended in another state."}, "notes": ["A learned potential took the relaxation's first steps, and DFT finished it. No distortion of lower symmetry was looked for, except any that an order of spins or orbitals brings, so the crystal may be unstable against one.", "The hull is built from a list of measured and predicted phases of these elements, in the same method. Most of those were relaxed by a learned potential and then loosely by DFT, which in a few left the potential's cell as it was.", "In our tests the cohesive energies of 22 transition metals missed by 0.4 eV per atom on average, and a compound carries its elements' errors in proportion.", "The states at the Fermi level are averaged over about 0.1 eV.", "A label such as Pd1 counts that element's sites, in the structure's order.", "The formation energy is relative to fcc Pd (ferromagnetic in r²SCAN, unlike the real metal; the moments lower that metal by about 10 meV per Pd atom), α-Ga and fcc Al.", "Our list of phases has no other structure of this formula, so none was compared."], "values": {"formation_energy_eV_per_atom": -0.568, "energy_above_hull_meV_per_atom": 32, "cohesive_energy_eV_per_atom": 4.39, "band_gap_eV": 0.0, "states_at_fermi_level_per_eV_per_atom": 0.31, "unenhanced_sommerfeld_coefficient_mJ_per_K2_per_mol_of_atoms": 0.72, "density_g_per_cm3": 10.29, "volume_Å3_per_atom": 14.93, "magnetic_order": "none", "dimensions_of_bonding": 3, "is_polar": false, "nearest_neighbours_Å": {"Pd–Ga": 2.58, "Pd–Al": 2.61}, "neighbours": {"Pd1": "2 Ga at 2.59 Å, 7 Pd (1 at 2.68, 2 at 2.69 and 4 at 2.78 Å) and 2 Al at 2.94 Å", "Pd2": "2 Al at 2.61 Å, 8 Pd (2 at 2.69 and 6 at 2.79 Å) and 2 Ga at 2.84 Å [cuboctahedron]", "Pd3": "3 Ga (2 at 2.58 and 1 at 2.59 Å), 1 Al at 2.68 Å and 8 Pd at 2.78 to 3.11 Å", "Ga": "10 Pd (4 at 2.58, 4 at 2.59 and 2 at 2.84 Å)", "Al": "12 Pd (4 at 2.61, 4 at 2.68 and 4 at 2.94 Å) [cuboctahedron]"}, "shortest_distances_of_other_pairs_Å": {"Ga–Al": 3.63}, "lowest_mixture_of_other_formulas": [{"formula": "Pd13Ga5", "space_group": "C2/m", "share_of_atoms": 0.654, "formation_energy_eV_per_atom": -0.558, "structure_is_from": "the Materials Project"}, {"formula": "Pd13Al5", "space_group": "C2/m", "share_of_atoms": 0.3, "formation_energy_eV_per_atom": -0.714, "structure_is_by_analogy": true}, {"formula": "Pd5Al", "space_group": "Pnma", "share_of_atoms": 0.045, "formation_energy_eV_per_atom": -0.463, "structure_is_from": "the Materials Project"}], "energy_above_that_mixture_meV_per_atom": 32}, "structure": {"cell": {"a": 4.056, "b": 6.926, "c": 11.69}, "sites": [["Pd", "4g", 0, 0.3066, 0], ["Pd", "4i", 0, 0, 0.1411], ["Pd", "8l", 0, 0.2245, 0.339], ["Ga", "4j", 0.5, 0, 0.3108], ["Al", "2b", 0, 0.5, 0.5]], "relaxed_in": "r²SCAN", "before_relaxation": {"source": "a calculated one from the Alexandria database", "space_group": "Immm", "cell": {"a": 4.101, "b": 7.014, "c": 11.742}, "sites": [["Pd", "4g", 0, 0.3074, 0], ["Pd", "4i", 0, 0, 0.1403], ["Pd", "8l", 0, 0.2237, 0.3396], ["Ga", "4j", 0.5, 0, 0.3095], ["Al", "2b", 0, 0.5, 0.5]]}}, "notes_on_the_results": {"notes": ["No lower state came from starting with parallel spins."]}, "run_times": {"relaxation_and_ground_state": ["The learned potential PET-MAD, first guess at the structure, which DFT may not use (11 atoms): 10 s on 4 vCPUs (AMD EPYC).", "r²SCAN single point, 5 runs (11 atoms): from 18 s (225 k-points, light settings) to 42 s (540 k-points) on 4 vCPUs (Intel Xeon), summing to 2.2 min.", "r²SCAN relaxation, 2 runs (11 atoms): 15 s (240 k-points, 6 steps) and 25 s (540 k-points, 4 steps) on 16 vCPUs (Intel Xeon).", "r²SCAN single point with band energies (11 atoms, 300 k-points, bands at 233 k-points): 24 s on 16 vCPUs (Intel Xeon).", "Together these used 27 vCPU-minutes."]}}